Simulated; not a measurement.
{"formula": "FeRh4Al5", "space_group": "P4/mmm", "property": "magnetic ground state among collinear orders", "method": {"name": "r²SCAN", "program": "dft", "known_error": "On metals of V to Ni other than oxides and halides in our tests, it told rightly whether a magnet has a net moment or is an antiferromagnet in 82 of 96, made strong magnets' net moments 14% too large on average, and gave moments to 13 of 22 that have no magnetic order. Its competing phases and elements may have used any of our builds. Put on one zero, their energies agreed within 0.13 meV per atom in nine of ten, but about one magnetic run in fifty ended in another state."}, "notes": ["The moments are spins alone, and a site's is that within a sphere whose radius is about 0.4 of its atom's shortest bond.", "r²SCAN puts the magnetic metals Cr, Fe and Co too low in energy beside many of their compounds, so one that has been made can seem unstable, most of all where that element is among its competing phases.", "Plain r²SCAN's moments in the antiferromagnetic metals that we tested were about right where the measured ones are large, but 1 to 2 μB too high where those are about 2 μB or less. Plain r²SCAN also gives moments, small or large, to many metals that have no magnetic order."], "caution": "Some of these results are doubtful; see the notes after them.", "values": {"magnetic_order": "antiferromagnetic", "kind_of_order_is_decided_in_this_method": false, "net_moment_μB_per_formula_unit": 0.0, "site_moments_μB": {"Fe": [0.4, -0.4]}, "list_of_orders": [{"order": "the ground state's order (spins opposed in all of the Fe–Fe pairs at 2.95 Å and none at 14.73 Å)", "energy_meV_per_magnetic_atom": -1.0}, {"order": "spins opposed in all of the Fe–Fe pairs at 2.95 Å and all at 14.73 Å", "energy_meV_per_magnetic_atom": 0.0}, {"order": "no moments", "energy_meV_per_magnetic_atom": 0}]}, "structure": {"cell": {"a": 2.952, "c": 14.735}, "sites": [["Fe", "1a", 0, 0, 0], ["Rh", "2g", 0, 0, 0.1962], ["Rh", "2g", 0, 0, 0.3987], ["Al", "1d", 0.5, 0.5, 0.5], ["Al", "2h", 0.5, 0.5, 0.0898], ["Al", "2h", 0.5, 0.5, 0.295]], "relaxed_in": "r²SCAN", "starting_structure": "a calculated one from the Open Quantum Materials Database"}, "ground_state": {"method": "r²SCAN", "program": "dft", "energy_above_hull_meV_per_atom": 10}, "notes_on_the_results": {"notes": ["By their coarse meshes of k-points, the list's energies can be several meV off.", "The magnetic order is undecided, since the lowest states are too close to rank with confidence. The values are for one of them. Spins are opposed in all of the Fe–Fe pairs at 2.95 Å and in none at 4.17 Å. The spins form alternating (110) layers, 2.1 Å apart. DFT often gives a metal weak moments that the real one lacks, so this one's may not be real.", "This is the lowest state found from 14 collinear starts. The list's distances and energies, per Fe, are from rougher runs with fewer k-points, on the structure relaxed from parallel spins. With the full k-points, and relaxed only where that promised a gain, this state lies 0.3 meV per Fe below the state without moments. Relaxing this order promised next to no gain, so its structure is the one to which the parallel start relaxed."]}}